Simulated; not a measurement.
{"formula": "V2P4S13", "space_group": "P-1", "property": "electronic permittivity and Born charges", "method": {"name": "HSE06 perturbation theory, with the ions held, on the structure from r²SCAN+rVV10, in its magnetic order", "program": "dft", "known_error": "In our tests of HSE06 on 15 magnetic insulators, beside four in which it gave no value or didn't finish, the electronic permittivity was typically 6% from the measured one, and no crystal's mean error was much over 10%, except in two compounds of Eu, whose values were 20 and 51% too high, but no tested crystal was made of layers or chains."}, "notes": ["The indices and the reflectance, at normal incidence, hold well below the gap and above the vibrations, and the polarisability is by Clausius and Mossotti's relation. A single permittivity is a mean over directions, and the single index and the reflectance follow from the mean electronic permittivity. The principal indices are listed lowest first, and the birefringence is their spread.", "Tensors have x along a and y in the plane of a and b, and a Born tensor is that of the atom at its site's listed position, with a row for each direction of the field. An element's sites are numbered in the structure's order.", "The structure's stability wasn't tested in HSE06.", "The remaining notes are on the crystal's structure and ground state.", "Without a U, the gap in r²SCAN+rVV10 of a compound with moments on an open d shell can be several times too narrow.", "r²SCAN+rVV10 can choose the wrong magnetic order, or give one to a crystal that really has none."], "caution": "Some of these results are doubtful; see the notes after them.", "structure": {"cell": {"a": 9.112, "b": 9.717, "c": 11.637, "alpha": 72.34, "beta": 69.34, "gamma": 69.78}, "sites": [["V", "2i", 0.1021, 0.0034, 0.1122], ["V", "2i", 0.3953, 0.4976, 0.3889], ["P", "2i", 0.0027, 0.257, 0.8937], ["P", "2i", 0.2594, 0.4286, 0.2228], ["P", "2i", 0.2761, 0.0659, 0.2523], ["P", "2i", 0.3744, 0.7677, 0.4789], ["S", "2i", 0.0263, 0.1788, 0.7432], ["S", "2i", 0.0363, 0.1344, 0.2849], ["S", "2i", 0.0747, 0.5069, 0.1284], ["S", "2i", 0.1547, 0.8464, 0.9587], ["S", "2i", 0.1739, 0.3904, 0.408], ["S", "2i", 0.1962, 0.7069, 0.456], ["S", "2i", 0.2062, 0.2066, 0.9434], ["S", "2i", 0.3591, 0.999, 0.4155], ["S", "2i", 0.3679, 0.9133, 0.1431], ["S", "2i", 0.3809, 0.7335, 0.6552], ["S", "2i", 0.4006, 0.2339, 0.1472], ["S", "2i", 0.4164, 0.5551, 0.1672], ["S", "2i", 0.4126, 0.3674, 0.612]], "relaxed_in": "r²SCAN+rVV10", "starting_structure": "a measured one from the Crystallography Open Database"}, "values": {"electronic_permittivity": 4.94, "refractive_index": 2.22, "principal_refractive_indices": [1.925, 2.331, 2.382], "birefringence": 0.457, "reflectance_below_the_gap": 0.144, "electronic_polarisability_Å3_per_formula_unit": 60.0, "electronic_permittivity_tensor": [[4.81, 0.15, 0.9], [0.15, 5.44, -0.35], [0.9, -0.35, 4.56]], "born_charges_e": [{"site": "V1", "mean": 2.21, "tensor": [[2.73, 0.24, 0.92], [0.95, 1.9, -0.69], [0.92, -0.72, 1.99]]}, {"site": "V2", "mean": 2.24, "tensor": [[2.0, -0.3, 1.43], [-0.22, 2.68, 0.56], [1.16, 0, 2.02]]}, {"site": "P1", "mean": 2.61, "tensor": [[2.38, -0.17, 1.21], [0.36, 3.47, -0.21], [0.86, -1.11, 2.0]]}, {"site": "P2", "mean": 2.76, "tensor": [[2.52, 1.11, 0.9], [-0.79, 3.31, 0.11], [1.42, 0.36, 2.45]]}, {"site": "P3", "mean": 2.72, "tensor": [[2.93, 0.87, 0.71], [0.33, 2.86, -1.56], [1.08, 0.43, 2.37]]}, {"site": "P4", "mean": 2.59, "tensor": [[2.05, -0.4, 1.07], [0.69, 3.48, -0.37], [0.82, -0.92, 2.23]]}, {"site": "S1", "mean": -1.13, "tensor": [[-0.89, -0.6, -0.25], [-0.77, -1.43, 0.23], [-0.09, 0.2, -1.07]]}, {"site": "S2", "mean": -1.05, "tensor": [[-1.39, -0.22, -0.45], [-0.14, -0.92, 0.04], [-0.43, -0.27, -0.82]]}, {"site": "S3", "mean": -1.19, "tensor": [[-1.05, 0.25, -0.5], [0.65, -1.79, 0.48], [-0.8, 0.6, -0.74]]}, {"site": "S4", "mean": -1.05, "tensor": [[-1.13, -0.06, -0.51], [-0.18, -0.94, 0.15], [-0.35, 0.33, -1.09]]}, {"site": "S5", "mean": -1.11, "tensor": [[-1.11, -0.47, -0.39], [-0.17, -0.88, -0.13], [-0.54, -0.13, -1.35]]}, {"site": "S6", "mean": -1.08, "tensor": [[-0.92, -0.06, -0.32], [-0.16, -1.86, -0.41], [-0.35, -0.15, -0.46]]}, {"site": "S7", "mean": -1.2, "tensor": [[-1.4, 0.23, -0.54], [-0.04, -1.16, 0.63], [-0.41, 0.78, -1.04]]}, {"site": "S8", "mean": -1.21, "tensor": [[-0.75, 0.12, -0.68], [0.14, -1.61, 1.05], [-0.56, 0.6, -1.26]]}, {"site": "S9", "mean": -1.24, "tensor": [[-1.73, -0.09, -0.72], [-0.16, -1.09, -0.3], [-0.93, -0.44, -0.9]]}, {"site": "S10", "mean": -1.23, "tensor": [[-0.87, 0.57, -0.6], [0.33, -1.49, 0.07], [-0.52, 0.32, -1.33]]}, {"site": "S11", "mean": -1.33, "tensor": [[-0.76, -0.59, -0.05], [-0.28, -2.58, 0.35], [-0.12, 0.07, -0.66]]}, {"site": "S12", "mean": -1.26, "tensor": [[-1.48, -0.64, -0.77], [-0.5, -0.85, 0.02], [-0.68, -0.05, -1.45]]}, {"site": "S13", "mean": -1.04, "tensor": [[-1.13, 0.23, -0.48], [-0.04, -1.09, -0.02], [-0.49, 0.07, -0.9]]}]}, "ground_state": {"method": "r²SCAN+rVV10", "program": "dft", "energy_above_hull_meV_per_atom": 0, "magnetic_order": "ferrimagnetic"}, "notes_on_the_results": {"notes": ["Light that passes straight through the layers has indices of 2.331 and 2.382, which differ by 0.051.", "Where the gap without exact exchange is narrow or closed, as it is here, HSE06's electronic permittivity can be far off.", "The remaining notes are on the crystal's structure and ground state.", "Its opposed V moments are equal, as in an antiferromagnet, and it counts as ferrimagnetic only because no symmetry relates their sites."]}, "run_times": {"this_property": ["HSE06 single point (38 atoms, 12 k-points, spin-polarised): 2.6 min on 16 vCPUs (AMD EPYC).", "HSE06 DFPT permittivity and Born charges with their ground state (38 atoms, 12 k-points, further k-points of its own for the field's response, spin-polarised): 64 min on 32 vCPUs (AMD EPYC).", "Together these used 35 vCPU-hours."]}}